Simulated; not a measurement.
{"formula": "CoSc7Br12", "space_group": "R-3", "property": "Seebeck coefficient against doping and temperature", "of": {"carriers": "holes"}, "method": {"name": "Boltzmann equation at a constant relaxation time, on HSE06's bands with spin–orbit coupling, as our own script fitted them to its levels and r²SCAN's", "program": "The DFT code and BoltzTraP2 26.3.1", "known_error": "In our tests on 16 doped crystals with gaps under 1 eV in r²SCAN, it missed 66 measured coefficients by 20 μV/K in the median, and nine in ten by under 70."}, "notes": ["BoltzTraP2 interpolated the bands from 70 k-points that symmetry leaves distinct, and misses further points near the edges by about 2 meV.", "The undoped values hang on the gap, and the coefficient above all on the assumption that electrons and holes have the same relaxation time. At 300 K they hold only for a perfect crystal, since a real one's defects can outnumber so few carriers. At 300 K the coefficient can be tens of μV/K off, since the sums count no state over 18 kT from the Fermi level.", "Each mass is that of one parabolic band with as many holes and the same conductivity or Seebeck coefficient. Those are of the holes alone, and count the undoped crystal's own among them.", "The values without an axis are for grains of all orientations side by side.", "While one sign of carrier conducts, the coefficient depends on how the relaxation time changes with energy, and not on its length. The second set of values has scattering in proportion to the density of states, which in doped crystals missed measurements by more, nearly always falling short, and sometimes had the wrong sign.", "The highest power factor is sought among the dopings of 10¹⁷ to 10²¹ per cm³ that give the coefficient the carriers' own sign, and leave the Fermi level within 0.5 eV of the gap.", "Doping only moves the Fermi level in the static crystal's bands, which is crude at 10²¹ per cm³. Phonon drag and polarons are left out, and whether the crystal can be so doped or so heated isn't calculated."], "caution": "Some of these results are doubtful; see the notes after them.", "values": {"net_doping_per_cm3": [1e+18, 1e+19, 1e+20, 1e+21], "seebeck_coefficient_microvolt_per_K": {"300 K": [713, 514, 316, 114], "600 K": [372, 512, 361, 160], "900 K": [241, 266, 336, 181]}, "seebeck_coefficient_with_scattering_by_density_of_states_microvolt_per_K": {"300 K": [686, 488, 290, 95], "600 K": [411, 511, 352, 156], "900 K": [280, 300, 344, 185]}, "seebeck_coefficient_by_axis_microvolt_per_K": {"a": {"300 K": [714, 516, 317, 116], "600 K": [437, 525, 363, 163], "900 K": [306, 322, 350, 184]}, "c": {"300 K": [710, 512, 313, 112], "600 K": [254, 485, 356, 156], "900 K": [127, 162, 305, 175]}}, "conductivity_over_relaxation_time_1e18_per_ohm_m_s": {"300 K": [0.0087, 0.087, 0.85, 7.2], "600 K": [0.027, 0.063, 0.55, 4.8], "900 K": [0.22, 0.23, 0.48, 3.6]}, "conductivity_over_relaxation_time_by_axis_1e18_per_ohm_m_s": {"a": {"300 K": [0.0088, 0.088, 0.87, 7.4], "600 K": [0.026, 0.065, 0.57, 5.0], "900 K": [0.21, 0.23, 0.49, 3.8]}, "c": {"300 K": [0.0084, 0.083, 0.82, 6.9], "600 K": [0.028, 0.061, 0.52, 4.4], "900 K": [0.24, 0.25, 0.45, 3.3]}}, "undoped_seebeck_coefficient_microvolt_per_K": {"300 K": 510, "600 K": 316, "900 K": 238}, "undoped_seebeck_coefficient_with_scattering_by_density_of_states_microvolt_per_K": {"300 K": 636, "600 K": 363, "900 K": 278}, "undoped_seebeck_coefficient_by_axis_microvolt_per_K": {"a": {"300 K": 631, "600 K": 392, "900 K": 304}, "c": {"300 K": 300, "600 K": 180, "900 K": 123}}, "undoped_conductivity_over_relaxation_time_1e18_per_ohm_m_s": {"300 K": 3.4e-05, "600 K": 0.025, "900 K": 0.22}, "undoped_conductivity_over_relaxation_time_by_axis_1e18_per_ohm_m_s": {"a": {"300 K": 3.3e-05, "600 K": 0.024, "900 K": 0.21}, "c": {"300 K": 3.8e-05, "600 K": 0.027, "900 K": 0.24}}, "undoped_carriers_of_each_sign_per_cm3": {"300 K": 2800000000000000.0, "600 K": 3.3e+18, "900 K": 4.1e+19}, "fermi_level_below_the_valence_band_top_eV": {"300 K": [-0.16, -0.1, -0.04, 0.03], "600 K": [-0.31, -0.25, -0.14, 0.0], "900 K": [-0.31, -0.3, -0.23, -0.05]}, "conductivity_mass_in_electron_masses": {"300 K": [3.2, 3.3, 3.3, 3.9], "600 K": [5.0, 5.0, 5.1, 5.9], "900 K": [6.9, 6.9, 7.0, 7.8]}, "seebeck_mass_in_electron_masses": {"300 K": [5.5, 5.5, 5.4, 4.2], "600 K": [3.9, 3.9, 3.8, 3.4], "900 K": [3.1, 3.1, 3.0, 2.7]}, "highest_power_factor_over_relaxation_time_1e10_W_per_m_K2_s": {"300 K": 12, "600 K": 13, "900 K": 12}, "doping_at_that_power_factor_per_cm3": {"300 K": 4e+20, "600 K": 7e+20, "900 K": 8e+20}, "seebeck_coefficient_at_that_power_factor_microvolt_per_K": {"300 K": 192, "600 K": 198, "900 K": 198}, "gap_of_these_bands_eV": 0.64}, "structure": {"cell": {"a": 13.754, "c": 9.57}, "sites": [["Co", "3a", 0, 0, 0], ["Sc", "3b", 0, 0, 0.5], ["Sc", "18f", 0.0444, 0.1609, 0.8593], ["Br", "18f", 0.0198, 0.5874, 0.6587], ["Br", "18f", 0.0501, 0.1761, 0.3383]], "relaxed_in": "r²SCAN+rVV10", "starting_structure": "a calculated one from the Materials Project"}, "ground_state": {"method": "r²SCAN+rVV10", "program": "dft", "energy_above_hull_meV_per_atom": 0, "magnetic_order": "none"}, "notes_on_the_results": {"notes": ["The bands are r²SCAN's, corrected by a fit to HSE06's own levels at 34 k-points. Near the edges the fit misses a point that is left out of it by about 3 meV, on average.", "The bands have a gap of 0.64 eV, against a gap of 0.22 eV in r²SCAN with spin–orbit coupling. HSE06 was made self-consistent on a thin k-mesh, which can widen a narrow gap by about 0.05 eV.", "Within 0.3 eV of their top, the valence bands have maxima at Γ (one valley), at Γ (one valley, 0.02 eV lower), at the zone-boundary point k = (0.5, 0.5, 0) (one valley, 0.10 eV lower) and at a point near k = (0.13, 0.35, 0.08) (one valley, 0.19 eV lower). Here k is in the reciprocal axes of the conventional cell. Valleys with a barrier of under 15 meV between them count as one.", "The undoped crystal's own electrons and holes change the coefficient by 10 μV/K or more up to 10¹⁹ per cm³ at 600 K and up to 10²⁰ at 900 K, and the second set's often at heavier doping and lower temperature too. Those values hang on the gap, and on giving electrons and holes the same relaxation time.", "The remaining notes are on the crystal's structure and ground state.", "In r²SCAN+rVV10, a gap as narrow as this crystal's is often half the real one, or less."]}, "run_times": {"this_property": ["r²SCAN single point (20 atoms, 3×3×3 k-mesh): 15 s on 4 vCPUs (AMD EPYC).", "r²SCAN single point (20 atoms, 100 k-points): 12 s on 16 vCPUs (AMD EPYC).", "r²SCAN single point with band energies, 2 runs (20 atoms, 54 k-points): 12 s (bands at 53 k-points) and 16 s (bands at 59 k-points) on 16 vCPUs (AMD EPYC).", "r²SCAN+SOC single point with band energies, 4 runs (20 atoms, 54 k-points): from 17 s (bands at 4 k-points) to 2.0 min (bands at 48 k-points) on 16 vCPUs, summing to 3.6 min.", "Gaussian-process model of a hybrid's correction to the bands, 3 runs: 1 s each on 4 vCPUs (Intel Xeon), summing to 3 s.", "HSE06+SOC single point with band energies, 3 runs (20 atoms, 2×2×2 k-mesh, light settings): from 2.9 min (bands at 9 k-points) to 3.0 min (bands at 12 k-points) on 32 vCPUs (AMD EPYC), summing to 8.7 min.", "BoltzTraP2, band interpolation and Boltzmann transport (20 atoms, 7 bands, 70 irreducible k-points): 3 s on 4 vCPUs (Intel Xeon).", "BoltzTraP2, band interpolation and search for valleys (20 atoms, 7 bands, 70 irreducible k-points): 2 s on 4 vCPUs (Intel Xeon).", "Together these used 5.8 vCPU-hours."]}}